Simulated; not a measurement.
{"formula": "Cs2AgInCl6", "space_group": "Fm-3m", "property": "relaxed structure and ground state", "method": {"name": "PBE+D3", "program": "dft", "in_general": "The crystal is relaxed with density functional theory in a plane-wave PAW code, using PBE+D3, with spin. That is PBE, a GGA functional, with the D3(BJ) correction for dispersion forces. DFT starts from a learned potential's guess (PET-MAD or PET-OMat) where that lies near the starting structure, and from the starting structure too where the guess goes far. A few collinear magnetic orders are tried wherever a moment survives, and the relaxation keeps the starting symmetry unless such an order lowers it. All this is at 0 K, for perfectly ordered crystals, without zero-point energy, spin–orbit coupling or a Hubbard U."}, "values": {"volume_Å3_per_atom": 29.05, "density_g_per_cm3": 4.01, "formation_energy_eV_per_atom": -1.531, "band_gap_eV": 0.97, "least_direct_gap_eV": 0.97, "magnetic_order": "none"}, "structure": {"cell": {"a": 10.513}, "sites": [["Cs", "8c", 0.25, 0.25, 0.25], ["Ag", "4a", 0, 0, 0], ["In", "4b", 0.5, 0.5, 0.5], ["Cl", "24e", 0.2575, 0, 0]], "relaxed_in": "PBE+D3", "starting_structure": "a measured one from the Crystallography Open Database", "before_relaxation": {"space_group": "Fm-3m", "cell": {"a": 10.469}, "sites": [["Cs", "8c", 0.25, 0.25, 0.25], ["Ag", "4a", 0, 0, 0], ["In", "4b", 0.5, 0.5, 0.5], ["Cl", "24e", 0.2602, 0, 0]]}}, "measured": ["Measured at 213 K: a = 10.469 Å (Tran et al., Materials Horizons, 2017; COD 1546186). The relaxed volume is 1.3% larger. In the measured cell, the relaxed fractional coordinates put every atom within 0.03 Å of its measured place."], "notes_on_the_results": {"notes": ["Relaxed Cs₂AgInCl₆: space group Fm-3m, 10 atoms in the primitive cell, 29.05 Å³ per atom, 4.01 g/cm³", "Neighbours: Cs has 12 Cl at 3.72 Å [CsCl₁₂ cuboctahedron]. Ag has 6 Cl at 2.71 Å [AgCl₆ octahedron]. In has 6 Cl at 2.55 Å [InCl₆ octahedron]. Cl has 1 In at 2.55 Å, 1 Ag at 2.71 Å (In–Cl–Ag 180°) and 4 Cs at 3.72 Å.", "Formation energy: −1.531 eV per atom, from bcc Cs (space group Im-3m), fcc Ag (space group Fm-3m), fcc In (space group Fm-3m, not its usual form) and Cl₂ molecules.", "Magnetism: no moments survive from a start with parallel spins.", "Band gap (PBE+D3): 0.97 eV, direct, at Γ."]}, "run_times": {"this_calculation": ["PBE+D3 single point, 3 runs (10 atoms): from 5 s (5×5×5 k-mesh) to 6 s (128 k-points) on 4 vCPUs (Intel Xeon), summing to 17 s.", "PBE+D3 relaxation, 2 runs (10 atoms): 6 s (3×3×3 k-mesh, 5 steps) and 6 s (4×4×4 k-mesh, 2 steps) on 4 vCPUs (Intel Xeon).", "PBE+D3 single point with band energies, 2 runs (10 atoms, 5×5×5 k-mesh): 10 s (bands at 32 k-points) and 12 s (bands at 2 k-points) on 4 vCPUs (Intel Xeon).", "s-dftd3, D3 dispersion energies at several volumes (10 atoms): 1 s on 4 vCPUs (Intel Xeon).", "Together these used 3.5 vCPU-minutes."]}}